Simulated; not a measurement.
{"material": "amorphous HfAl₂O₅", "defect": "interstitial Al", "method": "These results are calculated by density functional theory, in the hybrid HSE06 unless a key names another functional. The film is modelled by 6 periodic cells, with no surface, which were chosen from 8 for a low energy and a wide gap. First the learned potential PET-MAD-S 1.6 quenched them from the melt at about 70 K/ps, with springs to keep hot anions from pairing. r²SCAN then aged each by keeping whichever of over 100 local disturbances lowered it, and r²SCAN+rVV10 relaxed it to zero stress. Plain r²SCAN then relaxed its atoms once more. Each site is a random hollow of a cell. The film only relaxes about the defect, and isn't melted or annealed with it. The search can move the defect by a bond or more, and to another place at each charge. Our plane-wave PAW DFT code relaxed each charge at fixed volume and spin, first in r²SCAN (500 eV) from distorted starts and from the neighbouring charges' structures, and then in HSE06 (450 eV) from the best of those, at the k-point (¼, ¼, ¼), with Γ too for the band edges. Spin–orbit coupling and zero-point motion are left out. Charged cells have Kumagai and Oba's correction, and vertical levels that of Gake et al., both in our own code, with the film's dielectric constants from perturbation theory in r²SCAN, at Γ in one to three of its cells.", "known_error": "In our tests, mostly on vacancies, H and main-group guests in oxides and nitrides, a site's thermodynamic level in HSE06 moved by 0.05 eV in VASP at the same structures (root mean square), by 0.2 in a cell four times as large, and by 0.2 with 60% more starts, which moved a mean of six sites by 0.1. Most hardly moved, and a few by 1 eV or more. Those starts moved HSE06's vertical levels by 0.4 eV, and formation energies in both HSE06 and r²SCAN by 0.2, apart from two sites in Si₃N₄. Where we compared them, HSE06's gaps of such cells lay from about 1.5 eV under measured ones (SiO₂ and AlN) to about 1 over (Nb₂O₅), so whether a level near an edge is in a real film's gap isn't settled.", "check_against_measurements": "In HSE06, eleven vertical levels in amorphous oxides were 0.9 eV from measured absorption, photoemission and detrapping energies (root mean square), which misses our bar of 0.6, though an absorption also has the attraction that these leave out. The error in a change was 1.2 eV, against 2.1 for predicting none. HSE06's thermodynamic levels in two silicate glasses failed against redox potentials in melts: under 80% of pairs were in order, and changes were worse than predicting none. A melt compensates each charge and these cells don't, and the errors follow the defect's charge, by about 1 eV for each unit.", "warnings": [], "definitions": "A level is the Fermi level at which two relaxed charges are equal in energy, whatever barrier lies between them. A vertical level keeps the atoms of its first charge, and has no attraction between electron and hole. Each method's edges are its own highest filled and lowest empty levels of the same cell with nothing added. They can be tail states, and they and the film's own traps can lie on the miscoordinated atoms that a fast quench leaves. U is the level at which a charge gains an electron less that at which it loses one. It is given only at sites where every carrier is on or beside the defect, so its mean needn't be the difference of the mean levels. A carrier counts as spread if under about half of it lies in a sphere of 15 atoms' volume. So small a cell can't hold a shallow, hydrogen-like state. A state with no unpaired electron is spin-restricted. Each method has its own state of each charge, which is the lowest that it found, except that one with a spread carrier has to be 0.7 eV lower to count, and one with a carrier trapped elsewhere 0.5 eV. Charges that weren't tried can be lower, as the film itself can trap further carriers. A bond is any contact within 0.45 Å of the covalent radii's sum that no third atom bridges at over 80°. Formation energies have the Fermi level at the method's own valence edge, and exchange atoms with fcc Al. They leave out what the glass itself gained, where undoing the defect shows a gain. An atom's spin or share is that in its Voronoi cell.", "charges_tried": ["+3", "+2", "+1"], "site": "6 of 6", "place_angstrom": [0.17, 8.15, 10.78], "the_host_cells_atoms_by_number_of_bonds_in_r2scan": {"Al": {"4": 12, "5": 16}, "Hf": {"5": 1, "6": 6, "7": 6, "8": 1}, "O": {"2": 1, "3": 59, "4": 10}}, "structure_before_relaxing_made_from_the_r2scan_host": {"lattice_angstrom": [[10.791, 0.1, -0.042], [0.098, 10.955, 0.252], [-0.041, 0.252, 10.757]], "positions_angstrom": {"Al1": [6.26, 1.24, 0.0], "Al2": [2.2, 8.17, 2.0], "Al3": [8.25, 2.68, 8.55], "Al4": [1.73, 4.39, 8.65], "Al5": [5.03, 7.85, 1.93], "Al6": [6.22, 3.87, 6.17], "Al7": [8.32, 8.06, 10.44], "Al8": [5.21, 2.36, 2.54], "Al9": [2.79, 6.66, 9.93], "Al10": [5.79, 10.55, 2.61], "Al11": [7.37, 8.32, 4.0], "Al12": [9.44, 3.88, 0.47], "Al13": [7.8, 1.38, 5.52], "Al14": [8.97, 5.98, 2.09], "Al15": [10.79, 7.15, 8.44], "Al16": [3.87, 10.4, 11.01], "Al17": [1.21, 5.73, 1.28], "Al18": [8.58, 11.52, 2.58], "Al19": [5.78, 8.23, 9.68], "Al20": [8.44, 5.61, 4.8], "Al21": [10.71, 4.69, 6.47], "Al22": [3.26, 4.06, 3.18], "Al23": [4.01, 8.1, 4.74], "Al24": [6.09, 8.08, 6.47], "Al25": [4.8, 5.66, 8.22], "Al26": [1.66, 9.48, 9.8], "Al27": [0.92, 7.46, 5.62], "Al28": [5.47, 5.59, 3.84], "Hf29": [10.23, 8.89, 2.64], "Hf30": [9.37, 9.44, 5.95], "Hf31": [7.17, 10.64, 8.34], "Hf32": [10.33, 0.57, 7.71], "Hf33": [10.05, 2.88, 3.55], "Hf34": [2.32, 0.38, 2.7], "Hf35": [3.43, 1.25, 8.37], "Hf36": [2.83, 5.14, 5.9], "Hf37": [5.97, 4.76, 0.58], "Hf38": [10.67, 1.09, 0.13], "Hf39": [4.91, 0.54, 5.57], "Hf40": [1.71, 1.91, 5.59], "Hf41": [2.41, 3.09, 0.57], "Hf42": [7.77, 5.65, 8.47], "O43": [0.86, 5.72, 5.5], "O44": [2.72, 6.77, 0.94], "O45": [7.21, 1.45, 9.35], "O46": [5.57, 7.2, 4.8], "O47": [9.09, 5.53, 6.43], "O48": [10.81, 8.14, 6.98], "O49": [5.6, 0.9, 3.52], "O50": [2.68, 7.49, 5.71], "O51": [5.9, 4.79, 9.34], "O52": [7.29, 10.73, 6.12], "O53": [8.58, 4.13, 9.64], "O54": [1.34, 9.62, 2.91], "O55": [8.56, 1.6, 7.09], "O56": [5.67, 6.25, 2.12], "O57": [6.11, 2.66, 1.03], "O58": [10.48, 11.08, 5.95], "O59": [9.45, 4.78, 3.56], "O60": [13.15, 9.38, 0.61], "O61": [-0.23, 8.3, 4.61], "O62": [5.24, 0.49, 7.6], "O63": [3.12, 10.33, 9.27], "O64": [6.23, 6.52, 7.42], "O65": [3.43, 2.3, 2.33], "O66": [1.74, 5.21, 10.32], "O67": [4.63, 0.95, 10.21], "O68": [6.18, 8.89, 2.85], "O69": [10.48, 3.11, 5.49], "O70": [4.88, 9.38, 5.66], "O71": [2.99, 0.43, 4.6], "O72": [7.94, 4.74, 1.31], "O73": [0.72, 7.22, 2.28], "O74": [6.04, 8.93, 8.05], "O75": [3.65, 8.19, 3.02], "O76": [0.9, 1.64, 3.52], "O77": [6.84, 4.92, 4.86], "O78": [8.54, 1.55, 3.9], "O79": [2.66, 2.94, 9.29], "O80": [6.27, 2.23, 5.59], "O81": [9.27, 2.2, 1.54], "O82": [0.21, 5.32, 8.19], "O83": [8.55, 9.76, 3.69], "O84": [9.18, 7.19, 9.13], "O85": [7.08, 11.22, 1.61], "O86": [5.12, 3.91, 3.25], "O87": [10.29, 5.37, 1.04], "O88": [3.62, 1.88, 6.47], "O89": [7.38, 3.86, 7.48], "O90": [9.89, 10.69, 1.68], "O91": [5.02, 8.71, 0.38], "O92": [1.57, 3.71, 6.96], "O93": [3.66, 5.63, 4.08], "O94": [1.4, 7.78, 9.37], "O95": [8.26, 6.88, 3.54], "O96": [2.59, 3.49, 4.71], "O97": [9.1, 9.95, 7.92], "O98": [0.3, 10.55, 9.79], "O99": [7.71, 8.2, 5.74], "O100": [4.42, 7.06, 9.39], "O101": [9.05, 7.74, 1.29], "O102": [0.27, 3.23, 10.95], "O103": [1.8, 1.01, 0.75], "O104": [1.81, 4.34, 2.19], "O105": [6.94, 6.92, 10.24], "O106": [2.96, 5.63, 8.12], "O107": [7.37, 9.47, 10.03], "O108": [9.83, 1.94, 9.12], "O109": [1.49, 0.99, 7.46], "O110": [4.17, 10.64, 2.01], "O111": [4.07, 4.28, 0.65], "O112": [4.7, 4.6, 6.67], "Al113": [0.17, 8.15, 10.78]}}, "gap_in_hse06_ev": 5.51, "gap_in_r2scan_ev": 4.44, "levels": [{"charges": "+3/+2", "above_valence_edge_in_hse06_ev": 4.56, "below_conduction_edge_in_hse06_ev": 0.95, "above_valence_edge_in_r2scan_ev": 3.73, "notes_on_hse06": ["Here a carrier lies mainly on the film's atoms beyond the defect's first neighbours at charge +2, in a trap that the film has anyway or that the defect made, or the defect has moved."]}, {"charges": "+2/+1", "above_valence_edge_in_hse06_ev": 3.93, "below_conduction_edge_in_hse06_ev": 1.58, "above_valence_edge_in_r2scan_ev": 3.13, "notes_on_hse06": ["Here a carrier lies mainly on the film's atoms beyond the defect's first neighbours at charge +2, in a trap that the film has anyway or that the defect made, or the defect has moved."]}, {"charges": "+3/+1", "above_valence_edge_in_hse06_ev": 4.24, "below_conduction_edge_in_hse06_ev": 1.27, "above_valence_edge_in_r2scan_ev": 3.43}], "vertical_levels": [{"from_charge": "+1", "to_charge": "+2", "above_valence_edge_in_hse06_ev": 1.6, "below_conduction_edge_in_hse06_ev": 3.91}], "states_in_hse06": [{"charge": "+3", "unpaired_electrons": 0, "lowest_of_the_charges_tried_at_fermi_levels": "below 4.24 eV", "formation_energy_in_r2scan_ev": -7.31, "correction_included_in_hse06_ev": 1.58, "bonds_of_the_added_Al": "O at 1.73, O at 1.82, O at 1.83, O at 1.90, O at 2.02 Å", "Al_atoms_that_moved_over_1.2_angstrom_and_may_have_moved_the_defect": 2, "unpaired_electrons_tried_in_either_method": [0], "starts": {"HSE06": 1, "r²SCAN": 14}, "largest_force_ev_per_angstrom": 0.016, "relaxed_positions_of_atoms_that_moved_over_0.15_angstrom": {"Al5": [5.13, 7.98, 1.94], "Al9": [2.79, 6.71, 9.75], "Al11": [7.52, 8.4, 3.95], "Al17": [3.69, 5.65, 1.91], "Al22": [3.23, 3.74, 3.33], "Hf37": [6.17, 4.72, 0.37], "O46": [5.4, 7.08, 4.91], "O50": [2.63, 7.41, 5.59], "O51": [5.85, 4.73, 9.21], "O53": [8.44, 4.13, 9.73], "O56": [5.44, 6.23, 2.1], "O73": [0.76, 7.25, 2.11], "O86": [5.08, 3.81, 3.4], "O93": [3.58, 5.54, 3.8], "O96": [2.45, 3.47, 4.79], "O104": [2.09, 4.52, 2.1], "O111": [4.18, 4.43, 0.73], "Al113": [1.07, 6.0, 11.91]}}, {"charge": "+2", "unpaired_electrons": 1, "carriers": "some trapped elsewhere in the film", "formation_energy_in_r2scan_ev": -3.57, "correction_included_in_hse06_ev": 0.88, "bonds_of_the_added_Al": "O at 1.73, O at 1.81, O at 1.82, O at 1.89, O at 2.07 Å", "Al_atoms_that_moved_over_1.2_angstrom_and_may_have_moved_the_defect": 2, "atoms_with_most_spin": [{"atom": "Hf33", "spin": 0.42, "from_the_added_atom_angstrom": 4.6, "bonds": "O at 1.99, O at 2.01, O at 2.05, O at 2.08, O at 2.66 Å"}, {"atom": "Al13", "spin": 0.2, "from_the_added_atom_angstrom": 7.4, "bonds": "O at 1.78, O at 1.79, O at 1.82, O at 1.83 Å"}], "other_minima": [{"uncorrected_energy_over_this_in_hse06_ev": 0.66, "unpaired_electrons": 1, "carriers": "on or beside the defect"}], "unpaired_electrons_tried_in_either_method": [1], "starts": {"HSE06": 3, "r²SCAN": 26}, "largest_force_ev_per_angstrom": 0.012, "relaxed_positions_of_atoms_that_moved_over_0.15_angstrom": {"Al5": [5.11, 8.0, 1.93], "Al9": [2.81, 6.74, 9.78], "Al17": [3.69, 5.67, 1.91], "Al18": [8.55, 11.58, 2.37], "Al22": [3.23, 3.77, 3.34], "Hf33": [9.85, 2.79, 3.85], "Hf37": [6.16, 4.73, 0.4], "O46": [5.44, 7.1, 4.88], "O55": [8.45, 1.49, 7.17], "O56": [5.44, 6.25, 2.09], "O69": [10.6, 3.08, 5.69], "O73": [0.76, 7.25, 2.1], "O78": [8.38, 1.37, 3.71], "O81": [9.2, 2.16, 1.35], "O93": [3.6, 5.56, 3.81], "O95": [8.14, 6.77, 3.55], "O104": [2.1, 4.55, 2.11], "O111": [4.17, 4.44, 0.73], "Al113": [1.05, 6.0, 11.93]}}, {"charge": "+1", "unpaired_electrons": 0, "carriers": "on or beside the defect", "lowest_of_the_charges_tried_at_fermi_levels": "above 4.24 eV", "formation_energy_in_r2scan_ev": -0.44, "correction_included_in_hse06_ev": 0.23, "bonds_of_the_added_Al": "O at 1.76, O at 1.81, O at 1.84, Al at 2.72 Å", "Al_atoms_that_moved_over_1.2_angstrom_and_may_have_moved_the_defect": 2, "unpaired_electrons_tried_in_either_method": [0, 2], "starts": {"HSE06": 2, "r²SCAN": 47}, "largest_force_ev_per_angstrom": 0.018, "relaxed_positions_of_atoms_that_moved_over_0.15_angstrom": {"Al2": [2.21, 8.53, 2.09], "Al4": [1.61, 4.3, 8.68], "Al5": [5.16, 7.73, 1.74], "Al7": [8.53, 7.98, 10.29], "Al9": [2.77, 6.98, 9.23], "Al10": [5.57, 10.47, 2.55], "Al11": [7.17, 8.19, 4.04], "Al12": [9.96, 3.92, 0.13], "Al15": [10.66, 7.34, 8.44], "Al16": [3.93, 10.32, 10.87], "Al17": [2.91, 5.74, 1.33], "Al18": [8.22, 11.2, 2.84], "Al19": [5.94, 8.2, 9.63], "Al22": [3.29, 3.88, 3.31], "Al23": [3.86, 8.31, 4.85], "Al26": [1.72, 9.54, 9.64], "Hf29": [10.1, 8.93, 2.54], "Hf37": [6.16, 4.79, 0.54], "Hf38": [10.67, 0.81, 0.29], "Hf41": [2.59, 3.0, 0.52], "Hf42": [7.75, 5.61, 8.31], "O44": [3.49, 7.24, 1.97], "O46": [5.44, 7.28, 4.73], "O48": [10.62, 8.11, 6.81], "O52": [7.44, 10.77, 6.16], "O53": [8.74, 4.2, 9.54], "O54": [0.99, 10.01, 2.26], "O55": [8.68, 1.69, 7.16], "O56": [5.83, 6.18, 2.15], "O60": [13.3, 9.11, 0.37], "O61": [-0.12, 8.47, 4.46], "O66": [1.94, 6.42, 10.68], "O68": [5.99, 8.83, 2.85], "O73": [0.78, 7.48, 1.99], "O75": [2.9, 9.13, 3.63], "O79": [2.98, 3.08, 9.29], "O81": [10.0, 2.56, 1.32], "O82": [0.29, 5.49, 8.18], "O83": [8.37, 9.65, 3.72], "O84": [8.89, 7.23, 8.67], "O85": [6.89, 11.2, 1.65], "O90": [9.47, 10.77, 1.71], "O91": [5.18, 8.73, 0.28], "O94": [1.61, 8.12, 8.64], "O100": [4.49, 7.13, 9.27], "O102": [0.84, 3.84, 10.28], "O103": [1.76, 1.17, 0.77], "O104": [2.07, 4.38, 2.08], "O107": [7.52, 9.4, 9.99], "O108": [9.85, 1.9, 9.36], "O110": [4.02, 10.57, 1.85], "O111": [4.07, 4.59, 0.64], "Al113": [0.26, 6.99, 11.16]}}]}